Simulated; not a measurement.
{"material": "amorphous B₂Hf₂O₇ on GaP", "family": "amorphous insulators on silicon, germanium and other cubic channels", "design": {"channel": "GaP", "host": "Hf", "guest": "B", "share": 0.5, "nitrogen": 0}, "what": "one periodic stack of amorphous B₂Hf₂O₇ and GaP(001), with two interfaces", "formula": "Ga48Hf24B24O96P40", "method": "A stack is periodic, with two abrupt interfaces on GaP(001), and has no native oxide, interlayer, hydrogen or fixed charge. Both of the channel's faces end in Ga. The insulator has just enough extra anions to take the electrons of the faces' cut bonds. The insulator was melted and quenched between the faces by the learned potential PET-MAD, with every mass set to 25 u, under restraints that keep the channel whole, its back bonds free of anions, the anions apart and the film unpolarised. Then r²SCAN relaxed it for up to about eight steps at one k-point, with the channel's inner planes held, and lined up the two sides by the potentials at their atoms. The insulator's edges are medians over 6 cells of the glass alone, which PET-MAD quenched and r²SCAN relaxed. They are from PBE0 with 1/ε∞ of exact exchange, in one snapshot of PET-MAD's zero-point and 300 K vibrations. The channel's edges are HSE06's at r²SCAN's lattice, with the valence edge raised as spin–orbit coupling raises r²SCAN's. The code is our DFT code, but for the channel's lattice and spin–orbit shift and the glass's ε∞, which are VASP's.", "check_against_measurements": {"summary": "This method failed its check, against internal photoemission from one group on 12 channels and photoemission from seven groups on silicon. Between channels, a change in the insulator's conduction edge over the channel's valence edge was 0.68 eV off (root mean square), where 0.5 was allowed and predicting no change gives 0.70. A change of insulator was 0.69 eV off for electrons, against 0.64, and 0.87 for holes, against 0.92. Without silica, both were about twice as far off as predicting no change. Against internal photoemission, the conduction edges of insulators other than silica lay 0.5 eV too low on silicon, on average, and 0.5 eV too high on germanium. Barriers for holes were 0.7 eV too high on average, and Al₂O₃'s and HfO₂'s on silicon 0.9 to 2.3 eV too high. Nine of the alloy channels weren't compared, SiGe among them. The channel's gap, which the barrier for electrons subtracts, is unchecked, as are the density, the permittivity and the bonds.", "properties": {}}, "caveats": ["The potential feels no long-range field, and it sets where the ions near the interface end up, and so the interface's dipole. Melting eight pairs again in r²SCAN moved their mean barriers by up to 0.7 eV, and the standard errors leave that out.", "A stack has a gap if r²SCAN gives it over 0.3 eV at its one k-point. The others are averaged in, and the mean is unsound if they are the majority.", "By our own rule, a cell is partly crystallised if its cations' strongest Bragg peak is over half a perfect crystal's. Glassy ones have 0.15 to 0.4 of it, and some lie between.", "The hybrid's gaps of these glasses can miss those of real films by about 2 eV either way. Silica's is 9.9 eV against a measured 8.9 (Afanas'ev and Stesmans, 2000)."], "this_stack": {"electron_barrier_ev": 2.052, "hole_barrier_ev": 3.034, "r2scan_gap_at_one_k_point_ev": 2.336}, "mean_of_all_stacks": {"electron_barrier_ev": 2.254, "hole_barrier_ev": 2.831, "percent_with_a_gap": 100.0}, "partly_crystallised": false, "strongest_bragg_peak_of_the_cations": 0.138, "mean_atom_of_the_channel_faces": {"bonds_to_insulator_anions": 2.125, "bonds_to_insulator_cations": 0.0, "bonds_along_the_face": 0.0, "share_with_under_four_bonds": 0.0}, "largest_force_left_ev_angstrom": 0.083, "quench_ps": 14.1, "structure_from_learned_potential": {"lattice_angstrom": [[10.9, 0.0, 0.0], [0.0, 10.9, 0.0], [0.0, 0.0, 31.38]], "sites_fractional": [["Ga", 0.0016, 0.9997, 0.434], ["Ga", 0.2798, 0.2779, 0.4216], ["Ga", 0.9811, 0.4687, 0.4456], ["Ga", 0.266, 0.7595, 0.4375], ["Ga", 0.4808, 0.9589, 0.434], ["Ga", 0.7671, 0.2622, 0.4299], ["Ga", 0.5038, 0.5064, 0.422], ["Ga", 0.7222, 0.7153, 0.4414], ["P", 0.1165, 0.3784, 0.3916], ["P", 0.3848, 0.1179, 0.3897], ["P", 0.1269, 0.8727, 0.3929], ["P", 0.3686, 0.6314, 0.3872], ["P", 0.632, 0.3723, 0.3865], ["P", 0.8753, 0.1195, 0.3898], ["P", 0.627, 0.8583, 0.392], ["P", 0.8782, 0.618, 0.3992], ["Ga", 0.9998, 0.2478, 0.3472], ["Ga", 0.2491, 0.9997, 0.3481], ["Ga", 0.9979, 0.7481, 0.3507], ["Ga", 0.2448, 0.501, 0.3472], ["Ga", 0.5021, 0.2472, 0.346], ["Ga", 0.7458, 0.9939, 0.3486], ["Ga", 0.5003, 0.7485, 0.3459], ["Ga", 0.7573, 0.5049, 0.348], ["P", 0.125, 0.125, 0.3039], ["P", 0.375, 0.375, 0.3039], ["P", 0.125, 0.625, 0.3039], ["P", 0.375, 0.875, 0.3039], ["P", 0.625, 0.125, 0.3039], ["P", 0.875, 0.375, 0.3039], ["P", 0.625, 0.625, 0.3039], ["P", 0.875, 0.875, 0.3039], ["Ga", 0.0, 0.0, 0.2605], ["Ga", 0.25, 0.25, 0.2605], ["Ga", 0.0, 0.5, 0.2605], ["Ga", 0.25, 0.75, 0.2605], ["Ga", 0.5, 0.0, 0.2605], ["Ga", 0.75, 0.25, 0.2605], ["Ga", 0.5, 0.5, 0.2605], ["Ga", 0.75, 0.75, 0.2605], ["P", 0.125, 0.375, 0.2171], ["P", 0.375, 0.125, 0.2171], ["P", 0.125, 0.875, 0.2171], ["P", 0.375, 0.625, 0.2171], ["P", 0.625, 0.375, 0.2171], ["P", 0.875, 0.125, 0.2171], ["P", 0.625, 0.875, 0.2171], ["P", 0.875, 0.625, 0.2171], ["Ga", 0.0, 0.25, 0.1737], ["Ga", 0.25, 0.0, 0.1737], ["Ga", 0.0, 0.75, 0.1737], ["Ga", 0.25, 0.5, 0.1737], ["Ga", 0.5, 0.25, 0.1737], ["Ga", 0.75, 0.0, 0.1737], ["Ga", 0.5, 0.75, 0.1737], ["Ga", 0.75, 0.5, 0.1737], ["P", 0.125, 0.125, 0.1303], ["P", 0.375, 0.375, 0.1303], ["P", 0.125, 0.625, 0.1303], ["P", 0.375, 0.875, 0.1303], ["P", 0.625, 0.125, 0.1303], ["P", 0.875, 0.375, 0.1303], ["P", 0.625, 0.625, 0.1303], ["P", 0.875, 0.875, 0.1303], ["Ga", 0.0053, 0.993, 0.0903], ["Ga", 0.2519, 0.2519, 0.0872], ["Ga", 0.0031, 0.5018, 0.0856], ["Ga", 0.2533, 0.7489, 0.0863], ["Ga", 0.5032, 0.9954, 0.0858], ["Ga", 0.7486, 0.2512, 0.0888], ["Ga", 0.4974, 0.5019, 0.0863], ["Ga", 0.7525, 0.7466, 0.0861], ["P", 0.1349, 0.3797, 0.0433], ["P", 0.3726, 0.1235, 0.0431], ["P", 0.1224, 0.8727, 0.0436], ["P", 0.3764, 0.6283, 0.0411], ["P", 0.6233, 0.3739, 0.0451], ["P", 0.8862, 0.1253, 0.0527], ["P", 0.6333, 0.8728, 0.0424], ["P", 0.8795, 0.627, 0.0399], ["Ga", 0.0006, 0.2497, 0.0081], ["Ga", 0.2161, 0.0278, 0.0053], ["Ga", 0.9928, 0.7665, 0.9959], ["Ga", 0.2406, 0.5151, 0.9967], ["Ga", 0.5157, 0.2278, 0.003], ["Ga", 0.7674, 0.0103, 0.0073], ["Ga", 0.5256, 0.7334, 0.9996], ["Ga", 0.7651, 0.4813, 0.0019], ["O", 0.8475, 0.0903, 0.9527], ["O", 0.6476, 0.2424, 0.5734], ["O", 0.0256, 0.9459, 0.575], ["O", 0.0999, 0.5605, 0.7384], ["O", 0.3598, 0.8784, 0.4594], ["Hf", 0.0743, 0.4206, 0.8566], ["O", 0.0818, 0.2697, 0.8881], ["O", 0.868, 0.3337, 0.9832], ["O", 0.4685, 0.4304, 0.846], ["O", 0.0246, 0.9617, 0.6858], ["O", 0.2507, 0.9684, 0.9523], ["Hf", 0.0317, 0.6214, 0.5916], ["Hf", 0.2665, 0.6239, 0.7166], ["O", 0.3176, 0.3329, 0.5606], ["O", 0.9075, 0.7048, 0.5568], ["Hf", 0.1202, 0.1142, 0.6654], ["O", 0.2252, 0.9903, 0.7037], ["B", 0.551, 0.3386, 0.8526], ["O", 0.2799, 0.7457, 0.8954], ["Hf", 0.4014, 0.9181, 0.7133], ["O", 0.8901, 0.8998, 0.9765], ["O", 0.7098, 0.4491, 0.9431], ["O", 0.4095, 0.9915, 0.7708], ["O", 0.7295, 0.5949, 0.8104], ["O", 0.1866, 0.5815, 0.5508], ["Hf", 0.1731, 0.1347, 0.9143], ["O", 0.0635, 0.5093, 0.4938], ["B", 0.1216, 0.9018, 0.5987], ["Hf", 0.6328, 0.5561, 0.523], ["O", 0.7357, 0.7578, 0.6633], ["O", 0.6331, 0.8642, 0.819], ["O", 0.4313, 0.5248, 0.5228], ["B", 0.6242, 0.5455, 0.9416], ["B", 0.1538, 0.588, 0.5059], ["O", 0.5182, 0.223, 0.8687], ["O", 0.5694, 0.5638, 0.5857], ["O", 0.226, 0.9938, 0.8739], ["O", 0.625, 0.1325, 0.7395], ["O", 0.3168, 0.5033, 0.9456], ["O", 0.6748, 0.4493, 0.6414], ["Hf", 0.723, 0.3525, 0.6917], ["B", 0.5764, 0.481, 0.6179], ["O", 0.6009, 0.6019, 0.4576], ["O", 0.6013, 0.0012, 0.4716], ["O", 0.9665, 0.3804, 0.75], ["O", 0.5486, 0.5726, 0.9097], ["O", 0.0901, 0.2196, 0.6074], ["O", 0.7835, 0.2249, 0.888], ["O", 0.2414, 0.6946, 0.7997], ["O", 0.9423, 0.9362, 0.4832], ["Hf", 0.3558, 0.5344, 0.5792], ["O", 0.2648, 0.5829, 0.6523], ["Hf", 0.2708, 0.1659, 0.5857], ["B", 0.3179, 0.6979, 0.64], ["O", 0.4602, 0.9426, 0.8531], ["O", 0.6564, 0.1352, 0.9924], ["O", 0.633, 0.6107, 0.9799], ["B", 0.0602, 0.6157, 0.9371], ["O", 0.4917, 0.2588, 0.7838], ["O", 0.533, 0.2753, 0.9451], ["B", 0.1755, 0.1599, 0.4921], ["O", 0.7927, 0.5123, 0.7202], ["Hf", 0.8599, 0.6642, 0.6943], ["Hf", 0.7278, 0.7503, 0.7838], ["Hf", 0.4232, 0.1095, 0.8171], ["O", 0.6159, 0.0209, 0.5736], ["O", 0.2848, 0.2148, 0.819], ["Hf", 0.0612, 0.715, 0.7832], ["Hf", 0.7346, 0.2488, 0.9473], ["B", 0.6461, 0.7886, 0.6917], ["O", 0.4615, 0.4253, 0.6262], ["O", 0.6507, 0.722, 0.7302], ["O", 0.1293, 0.7812, 0.6075], ["O", 0.3945, 0.3915, 0.445], ["O", 0.3291, 0.7743, 0.6744], ["B", 0.9211, 0.9913, 0.9464], ["B", 0.0218, 0.3102, 0.5833], ["Hf", 0.1211, 0.8469, 0.888], ["B", 0.1223, 0.9117, 0.7065], ["O", 0.4765, 0.8031, 0.951], ["O", 0.4692, 0.0858, 0.689], ["B", 0.5807, 0.14, 0.5802], ["O", 0.1292, 0.8024, 0.7289], ["O", 0.7602, 0.8668, 0.5552], ["Hf", 0.8052, 0.448, 0.787], ["B", 0.5147, 0.8508, 0.8305], ["O", 0.8065, 0.0784, 0.5452], ["B", 0.8143, 0.7657, 0.5376], ["O", 0.1142, 0.1504, 0.9784], ["O", 0.4474, 0.7425, 0.8227], ["O", 0.2023, 0.9973, 0.6137], ["O", 0.8875, 0.2765, 0.6893], ["Hf", 0.3697, 0.5748, 0.8938], ["O", 0.0901, 0.2373, 0.7103], ["B", 0.0595, 0.4643, 0.768], ["Hf", 0.3936, 0.9192, 0.9158], ["O", 0.0296, 0.7409, 0.9354], ["Hf", 0.4246, 0.3376, 0.5057], ["O", 0.0138, 0.9846, 0.9173], ["O", 0.0302, 0.8043, 0.8364], ["O", 0.6954, 0.328, 0.7587], ["O", 0.9547, 0.2566, 0.5498], ["B", 0.7279, 0.9872, 0.5571], ["O", 0.0929, 0.5858, 0.978], ["O", 0.261, 0.2406, 0.4796], ["O", 0.1794, 0.1086, 0.5322], ["O", 0.6752, 0.362, 0.8421], ["O", 0.4954, 0.1691, 0.502], ["O", 0.3332, 0.213, 0.9165], ["O", 0.5653, 0.8784, 0.688], ["O", 0.7789, 0.4733, 0.5455], ["Hf", 0.4595, 0.2537, 0.6558], ["B", 0.9834, 0.2968, 0.7161], ["Hf", 0.3319, 0.3868, 0.8013], ["O", 0.2523, 0.4809, 0.8547], ["O", 0.7514, 0.7105, 0.5029], ["O", 0.5326, 0.3251, 0.7113], ["O", 0.2089, 0.6717, 0.4817], ["O", 0.6467, 0.1798, 0.6649], ["O", 0.1432, 0.3959, 0.7924], ["O", 0.9732, 0.6204, 0.6513], ["B", 0.7826, 0.3091, 0.8579], ["O", 0.706, 0.1869, 0.4793], ["B", 0.5805, 0.2588, 0.7506], ["O", 0.0485, 0.5443, 0.9026], ["Hf", 0.9819, 0.0524, 0.5289], ["O", 0.8934, 0.7528, 0.7536], ["Hf", 0.7733, 0.3009, 0.5297], ["B", 0.5983, 0.1174, 0.4848], ["O", 0.6061, 0.3854, 0.5026], ["O", 0.4911, 0.0678, 0.925], ["B", 0.3575, 0.7323, 0.7915], ["O", 0.3454, 0.4908, 0.748], ["O", 0.8635, 0.3581, 0.4654], ["O", 0.461, 0.1544, 0.5979], ["O", 0.386, 0.7504, 0.7494], ["B", 0.4625, 0.1922, 0.9164], ["O", 0.9866, 0.5421, 0.8012], ["O", 0.0737, 0.1308, 0.4691], ["O", 0.0253, 0.4296, 0.5924], ["O", 0.8852, 0.3577, 0.8383], ["O", 0.2851, 0.2083, 0.6508], ["B", 0.5907, 0.1164, 0.6981], ["O", 0.3711, 0.7037, 0.6016]]}, "structure_after_r2scan": {"lattice_angstrom": [[10.9, 0.0, 0.0], [0.0, 10.9, 0.0], [0.0, 0.0, 31.38]], "sites_fractional": [["Ga", 0.9992, 0.0033, 0.4342], ["Ga", 0.2782, 0.2818, 0.421], ["Ga", 0.9789, 0.4712, 0.4449], ["Ga", 0.2624, 0.7627, 0.4369], ["Ga", 0.4779, 0.9619, 0.4337], ["Ga", 0.7644, 0.2653, 0.4289], ["Ga", 0.5042, 0.51, 0.4213], ["Ga", 0.7217, 0.7226, 0.4402], ["P", 0.1146, 0.3808, 0.3911], ["P", 0.3824, 0.1202, 0.39], ["P", 0.1243, 0.8759, 0.3929], ["P", 0.3664, 0.6339, 0.3872], ["P", 0.6304, 0.3744, 0.3858], ["P", 0.8734, 0.1215, 0.3896], ["P", 0.6254, 0.8626, 0.3914], ["P", 0.8766, 0.6207, 0.3988], ["Ga", 0.9997, 0.2481, 0.347], ["Ga", 0.2485, 0.9999, 0.348], ["Ga", 0.9977, 0.7485, 0.3505], ["Ga", 0.2451, 0.5013, 0.3469], ["Ga", 0.5012, 0.247, 0.3459], ["Ga", 0.7458, 0.9951, 0.3481], ["Ga", 0.5, 0.7492, 0.3459], ["Ga", 0.7574, 0.5059, 0.3477], ["P", 0.125, 0.125, 0.3039], ["P", 0.375, 0.375, 0.3039], ["P", 0.125, 0.625, 0.3039], ["P", 0.375, 0.875, 0.3039], ["P", 0.625, 0.125, 0.3039], ["P", 0.875, 0.375, 0.3039], ["P", 0.625, 0.625, 0.3039], ["P", 0.875, 0.875, 0.3039], ["Ga", 0.0, 0.0, 0.2605], ["Ga", 0.25, 0.25, 0.2605], ["Ga", 0.0, 0.5, 0.2605], ["Ga", 0.25, 0.75, 0.2605], ["Ga", 0.5, 0.0, 0.2605], ["Ga", 0.75, 0.25, 0.2605], ["Ga", 0.5, 0.5, 0.2605], ["Ga", 0.75, 0.75, 0.2605], ["P", 0.125, 0.375, 0.2171], ["P", 0.375, 0.125, 0.2171], ["P", 0.125, 0.875, 0.2171], ["P", 0.375, 0.625, 0.2171], ["P", 0.625, 0.375, 0.2171], ["P", 0.875, 0.125, 0.2171], ["P", 0.625, 0.875, 0.2171], ["P", 0.875, 0.625, 0.2171], ["Ga", 0.0, 0.25, 0.1737], ["Ga", 0.25, 0.0, 0.1737], ["Ga", 0.0, 0.75, 0.1737], ["Ga", 0.25, 0.5, 0.1737], ["Ga", 0.5, 0.25, 0.1737], ["Ga", 0.75, 0.0, 0.1737], ["Ga", 0.5, 0.75, 0.1737], ["Ga", 0.75, 0.5, 0.1737], ["P", 0.125, 0.125, 0.1303], ["P", 0.375, 0.375, 0.1303], ["P", 0.125, 0.625, 0.1303], ["P", 0.375, 0.875, 0.1303], ["P", 0.625, 0.125, 0.1303], ["P", 0.875, 0.375, 0.1303], ["P", 0.625, 0.625, 0.1303], ["P", 0.875, 0.875, 0.1303], ["Ga", 0.0034, 0.995, 0.0899], ["Ga", 0.2491, 0.253, 0.0875], ["Ga", 0.002, 0.5033, 0.0852], ["Ga", 0.2516, 0.7499, 0.086], ["Ga", 0.5006, 0.9964, 0.0861], ["Ga", 0.7484, 0.2516, 0.0892], ["Ga", 0.494, 0.506, 0.0867], ["Ga", 0.7502, 0.7479, 0.0858], ["P", 0.1315, 0.3793, 0.0423], ["P", 0.3678, 0.1235, 0.0433], ["P", 0.1198, 0.8741, 0.0429], ["P", 0.3731, 0.6292, 0.0398], ["P", 0.6245, 0.3799, 0.0469], ["P", 0.8816, 0.1247, 0.0517], ["P", 0.628, 0.8731, 0.0419], ["P", 0.8766, 0.628, 0.0392], ["Ga", 0.9934, 0.2514, 0.0073], ["Ga", 0.2112, 0.0295, 0.0036], ["Ga", 0.9874, 0.7701, 0.9956], ["Ga", 0.236, 0.5155, 0.9954], ["Ga", 0.5171, 0.2336, 0.0083], ["Ga", 0.7596, 0.0112, 0.0066], ["Ga", 0.5199, 0.7364, 0.9975], ["Ga", 0.761, 0.4826, 0.0007], ["O", 0.8331, 0.0901, 0.9489], ["O", 0.637, 0.2539, 0.5712], ["O", 0.0159, 0.9617, 0.5761], ["O", 0.094, 0.5784, 0.7369], ["O", 0.3596, 0.8779, 0.4591], ["Hf", 0.0708, 0.4271, 0.8546], ["O", 0.0785, 0.2745, 0.8855], ["O", 0.8609, 0.3333, 0.9813], ["O", 0.4665, 0.4479, 0.8402], ["O", 0.022, 0.9784, 0.6853], ["O", 0.2437, 0.9675, 0.9508], ["Hf", 0.0264, 0.635, 0.5911], ["Hf", 0.2587, 0.6443, 0.7128], ["O", 0.3107, 0.3445, 0.56], ["O", 0.9042, 0.7171, 0.5556], ["Hf", 0.115, 0.1333, 0.6648], ["O", 0.2222, 0.0088, 0.7036], ["B", 0.5541, 0.3589, 0.8461], ["O", 0.2752, 0.7508, 0.8931], ["Hf", 0.4002, 0.9375, 0.7103], ["O", 0.8843, 0.9042, 0.9759], ["O", 0.6988, 0.4481, 0.943], ["O", 0.4209, 0.0038, 0.7683], ["O", 0.7265, 0.6259, 0.8072], ["O", 0.179, 0.5926, 0.5498], ["Hf", 0.1572, 0.135, 0.9131], ["O", 0.0597, 0.5093, 0.4936], ["B", 0.1145, 0.9175, 0.5987], ["Hf", 0.6283, 0.5682, 0.5212], ["O", 0.7375, 0.7829, 0.6594], ["O", 0.6306, 0.898, 0.8161], ["O", 0.4256, 0.536, 0.5209], ["B", 0.6165, 0.5472, 0.9412], ["B", 0.1452, 0.5938, 0.5051], ["O", 0.532, 0.2394, 0.8547], ["O", 0.5649, 0.5864, 0.5834], ["O", 0.214, 0.9963, 0.8735], ["O", 0.6279, 0.1689, 0.7353], ["O", 0.3097, 0.5101, 0.9434], ["O", 0.6714, 0.4755, 0.6393], ["Hf", 0.7169, 0.3816, 0.6902], ["B", 0.5727, 0.504, 0.6155], ["O", 0.6001, 0.6096, 0.4556], ["O", 0.5958, 0.0087, 0.4714], ["O", 0.9569, 0.4006, 0.7486], ["O", 0.5425, 0.575, 0.9091], ["O", 0.0838, 0.2354, 0.607], ["O", 0.7782, 0.2462, 0.8861], ["O", 0.2413, 0.7163, 0.7971], ["O", 0.9404, 0.9422, 0.4839], ["Hf", 0.3506, 0.5525, 0.577], ["O", 0.2526, 0.6038, 0.6477], ["Hf", 0.2639, 0.1786, 0.5843], ["B", 0.3062, 0.7204, 0.6356], ["O", 0.455, 0.9663, 0.8523], ["O", 0.6518, 0.1391, 0.993], ["O", 0.629, 0.6137, 0.979], ["B", 0.0552, 0.6169, 0.9366], ["O", 0.4703, 0.2815, 0.7742], ["O", 0.5169, 0.2773, 0.9488], ["B", 0.1686, 0.1698, 0.4914], ["O", 0.7889, 0.5397, 0.7186], ["Hf", 0.8577, 0.6922, 0.6935], ["Hf", 0.7293, 0.783, 0.7825], ["Hf", 0.4274, 0.1328, 0.8139], ["O", 0.6099, 0.031, 0.5722], ["O", 0.2836, 0.23, 0.8183], ["Hf", 0.0593, 0.7304, 0.7817], ["Hf", 0.7252, 0.2506, 0.9458], ["B", 0.6472, 0.8165, 0.6869], ["O", 0.4588, 0.4446, 0.623], ["O", 0.6581, 0.7596, 0.7276], ["O", 0.1255, 0.7962, 0.6063], ["O", 0.3925, 0.396, 0.4438], ["O", 0.3216, 0.7945, 0.6704], ["B", 0.9112, 0.9938, 0.9448], ["B", 0.0133, 0.3241, 0.5828], ["Hf", 0.1129, 0.8484, 0.8874], ["B", 0.1207, 0.9285, 0.7053], ["O", 0.4711, 0.807, 0.9486], ["O", 0.4668, 0.1084, 0.6883], ["B", 0.5729, 0.1498, 0.5783], ["O", 0.1281, 0.8165, 0.7262], ["O", 0.7562, 0.8787, 0.5536], ["Hf", 0.7979, 0.4738, 0.7862], ["B", 0.511, 0.8816, 0.8265], ["O", 0.7995, 0.0905, 0.5433], ["B", 0.8103, 0.7777, 0.5363], ["O", 0.1035, 0.1486, 0.9772], ["O", 0.4478, 0.7721, 0.8178], ["O", 0.1954, 0.012, 0.6133], ["O", 0.8767, 0.295, 0.6888], ["Hf", 0.365, 0.5797, 0.892], ["O", 0.0807, 0.2572, 0.7092], ["B", 0.0526, 0.4822, 0.7664], ["Hf", 0.3847, 0.92, 0.9132], ["O", 0.0245, 0.7429, 0.9355], ["Hf", 0.4202, 0.3472, 0.5049], ["O", 0.0047, 0.9876, 0.916], ["O", 0.0218, 0.8119, 0.8359], ["O", 0.6774, 0.3667, 0.7574], ["O", 0.9476, 0.2689, 0.5496], ["B", 0.7221, 0.9983, 0.5557], ["O", 0.0878, 0.5849, 0.9771], ["O", 0.2552, 0.2497, 0.4791], ["O", 0.1714, 0.1196, 0.5317], ["O", 0.6794, 0.3953, 0.841], ["O", 0.4884, 0.1776, 0.5013], ["O", 0.3183, 0.2149, 0.9219], ["O", 0.5592, 0.898, 0.6811], ["O", 0.7721, 0.4839, 0.5442], ["Hf", 0.4551, 0.2719, 0.6514], ["B", 0.9733, 0.3163, 0.715], ["Hf", 0.3257, 0.4026, 0.797], ["O", 0.2475, 0.4896, 0.8526], ["O", 0.7482, 0.7214, 0.5017], ["O", 0.5279, 0.3536, 0.7053], ["O", 0.1952, 0.6786, 0.4801], ["O", 0.6397, 0.2024, 0.6603], ["O", 0.1364, 0.4098, 0.7896], ["O", 0.9673, 0.6401, 0.6506], ["B", 0.7818, 0.332, 0.8565], ["O", 0.6971, 0.1961, 0.4779], ["B", 0.5692, 0.2908, 0.7456], ["O", 0.0425, 0.5476, 0.9015], ["Hf", 0.9754, 0.0634, 0.5285], ["O", 0.8954, 0.7801, 0.7527], ["Hf", 0.7663, 0.3119, 0.5279], ["B", 0.5907, 0.1257, 0.4838], ["O", 0.6003, 0.3971, 0.5005], ["O", 0.4791, 0.0709, 0.9287], ["B", 0.3567, 0.7552, 0.7876], ["O", 0.3363, 0.5118, 0.7445], ["O", 0.8596, 0.362, 0.4645], ["O", 0.4531, 0.1628, 0.5958], ["O", 0.3825, 0.7683, 0.745], ["B", 0.4377, 0.1878, 0.9306], ["O", 0.9833, 0.5603, 0.7998], ["O", 0.0683, 0.1389, 0.4679], ["O", 0.0144, 0.4435, 0.5922], ["O", 0.8852, 0.3746, 0.8359], ["O", 0.2806, 0.2231, 0.6494], ["B", 0.5885, 0.1429, 0.695], ["O", 0.3635, 0.7233, 0.5977]]}, "definitions": "The barrier for holes is the channel's valence edge less the insulator's, and that for electrons is the insulator's conduction edge less the channel's. By our own rule, the glass's valence edge passes over one filled level for every 20 anions, which in oxides usually puts it 0.2 to 0.7 eV under the highest, and with nitrogen can put it further. Its conduction edge passes over up to as many empty levels that are spread over fewer than ten atoms.", "run_times": ["r²SCAN and HSE06 on the channel's crystal in our DFT code (8 atoms): 15 s on 16 vCPUs (AMD EPYC).", "melt, quench and vibrations of the glass with PET-MAD, 6 runs (110 atoms): 899 to 1,088 s each on 4 vCPUs (Intel Xeon).", "r²SCAN relaxation of the glass in our DFT code, 6 runs (110 atoms): 247 to 1,365 s each on 16 vCPUs (AMD EPYC, Intel Xeon).", "levels of the glass in our DFT code, once with HSE06 and twice with dielectric-dependent PBE0, 6 runs (110 atoms): 320 to 625 s each on 16 vCPUs (AMD EPYC, Intel Xeon).", "melt and quench of the insulator on the channel with PET-MAD, 10 runs (232 atoms): 1,276 to 3,307 s each on 16 vCPUs (AMD EPYC).", "r²SCAN relaxation of the stack in our DFT code, 10 runs (232 atoms): 201 to 681 s each on 16 vCPUs (AMD EPYC, Intel Xeon)."]}